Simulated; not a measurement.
{"material": "amorphous SiO₂/largely crystalline HfO₂ with an oxide layer of 50% Ga and 50% In", "family": "dipole layers between amorphous silica and largely crystalline hafnia", "design": {"dopant": "Ga", "codopant": "In", "share": 50}, "added_cations_1e14_per_cm2": {"Ga": 3.63, "In": 3.63}, "method": "Learned potentials made this structure. NEP89 quenched the two films, and PET-MAD relaxed them, and then, with every mass set to 25 u, melted the middle of the stack at 5000 K, held it at 3200 K for 4.5 ps, cooled it to 1400 K in 9 ps and then to 100 K, and relaxed it. r²SCAN at 500 eV (PAW, Γ point, dipole correction) then relaxed it for up to 12 steps, towards 0.12 eV/Å. Atoms tagged 0 stayed where the potentials put them, and those tagged 2 moved as one body. The undoped stacks' and crystalline oxides' values were calculated beforehand in the DFT code, with the same PAW files. A threshold shift is the vacuum step of a blank, which is the same stack with a layer of HfO₂, less this stack's.", "check_against_measurements": "This method missed its check: for six elements, differences between mean shifts were 0.32 V off, where 0.25 was allowed and predicting no change gives 0.44. That supports a large change's direction, and not its size. The other quantities are unchecked. No measured shift was compared for Ga. No measured shift was compared for In.", "limits": "There is no silicon channel, gate metal or fixed charge, and the layer was put at the interface by hand. The potentials have no explicit long-range electrostatics. PET-MAD's energies favour large dipoles more than r²SCAN's do, so it probably exaggerates differences between layers. The slab's free faces can set its gap. The melt's height is fixed by an assumed volume for each oxide, which the added thickness mostly repeats.", "note": "This is one small glass. Its step scatters from glass to glass by 0.6 to 1.2 V, depending on the layer, so only the mean of many is a prediction. A state's shares are as the DFT code divides it among the atoms, and another division would give other shares.", "zero_of_the_shifts": "The blank only adds HfO₂ to HfO₂, which should shift nothing, yet its vacuum step lies 0.26 ± 0.05 V from that of the stack with no layer, for an unknown cause. So the zero of these shifts is unsure by about that much, and those from the blank were mostly more negative than the measured ones. This layer's mean shift is negative from the blank and positive from the stack with no layer, so the calculation doesn't show which way it moves a threshold.", "threshold_shift_of_all_cells_V": {"mean": -0.091, "standard_error": 0.069, "cells": 128, "mean_from_the_stack_with_no_layer": 0.173}, "r2SCAN": {"vacuum_step_hafnia_less_silica_eV": -1.398, "slab_gap_eV": 2.759, "highest_filled_state_shares": {"Si": 0.0, "O": 0.94, "Hf": 0.05, "Ga": 0.01, "In": 0.0}, "lowest_empty_state_shares": {"Si": 0.02, "O": 0.54, "Hf": 0.04, "Ga": 0.07, "In": 0.33}, "threshold_shift_V": -0.11, "largest_force_left_eV_per_angstrom": 0.109, "dopants": {"Ga": {"effective_coordination_number": 3.85, "oxygen_bond_angstrom": 1.844, "share_of_its_oxygens_on_Si": 0.21, "share_of_its_oxygens_on_Hf": 0.64}, "In": {"effective_coordination_number": 4.78, "oxygen_bond_angstrom": 2.133, "share_of_its_oxygens_on_Si": 0.39, "share_of_its_oxygens_on_Hf": 0.67}}, "Si_O_Si_bridges": 43, "oxygens_on_one_Si": 10, "O_O_bonds": 0}, "structure_from_the_learned_potentials": {"cell_angstrom": [10.5, 10.5, 29.0], "elements": "Si O O O O O O Si O Si O O Si O Si Si O O O O O O O Si O Si Si Si O Si O O Si O Si O O O Si Si O O O O O O Si Si O O O O O O Si Si O O O O O Si Si O O O O Si O Si O Si O Hf Hf O Hf Hf Hf O O Hf Hf O O Hf Hf O Hf O O O O O O O Hf O Hf Hf O O O Hf O O O O O O Hf O O Hf O O O Hf O O O Hf O O O Hf O Hf O O O O O O O Hf Hf O Hf Hf O O O O O Ga In O O O O In Ga O O O Ga In O In O Ga O O", "tags": "00010101010100010110011010101001110000010110100111100011001011001011111012222121222122121121212221111221221122111111122222211221112121211221211111111111111111111111", "positions_angstrom": [[4.192, 7.309, 6.436], [10.113, 2.678, 7.112], [5.676, 0.878, 5.314], [5.32, 3.748, 11.188], [7.445, 2.252, 6.82], [6.618, 5.602, 12.606], [2.158, 2.069, 6.591], [6.407, 9.296, 11.404], [2.629, 6.923, 6.209], [10.352, 4.219, 12.578], [1.363, 6.406, 8.537], [2.274, 7.233, 10.807], [7.486, 5.762, 8.771], [6.693, 7.176, 8.658], [5.198, 10.013, 6.133], [8.286, 0.325, 9.941], [8.448, 8.192, 6.57], [7.47, 5.135, 10.244], [2.176, 10.091, 11.457], [10.499, 6.681, 6.169], [5.989, 3.708, 5.446], [2.828, 2.65, 11.034], [1.52, 9.167, 9.129], [3.377, 1.341, 7.386], [0.783, 1.253, 10.146], [1.363, 6.176, 6.909], [7.572, 4.718, 13.626], [5.959, 2.256, 6.196], [6.012, 1.2, 14.978], [1.162, 3.162, 7.272], [6.44, 9.789, 7.154], [10.488, 8.841, 12.629], [1.199, 7.613, 9.682], [9.428, 10.364, 10.986], [8.837, 1.728, 7.417], [5.156, 6.067, 6.077], [8.263, 9.516, 8.973], [6.666, 4.734, 7.817], [5.213, 7.354, 9.274], [1.404, 9.648, 12.843], [4.788, 8.552, 5.53], [4.402, 2.288, 13.13], [5.011, 6.103, 10.318], [4.737, 2.256, 7.297], [6.884, 0.267, 10.784], [1.644, 3.34, 8.828], [6.424, 5.077, 6.222], [5.366, 2.568, 14.421], [8.756, 3.994, 12.762], [0.616, 3.286, 13.756], [0.289, 5.719, 12.833], [8.926, 6.031, 8.087], [8.643, 1.626, 9.025], [3.774, 10.405, 6.802], [3.958, 3.319, 11.936], [9.439, 8.772, 11.368], [4.245, 7.67, 8.034], [7.83, 5.786, 5.722], [5.401, 8.632, 10.294], [1.404, 4.589, 6.586], [1.229, 0.42, 13.844], [1.885, 0.072, 9.884], [8.938, 6.659, 6.577], [8.978, 0.225, 6.805], [0.35, 6.906, 16.096], [2.813, 1.052, 8.884], [10.161, 7.762, 10.293], [1.379, 2.747, 10.291], [0.344, 3.643, 11.144], [6.099, 5.171, 11.123], [7.844, 8.435, 11.627], [8.029, 9.513, 7.362], [2.081, 7.698, 17.84], [9.59, 1.533, 23.259], [4.342, 9.366, 22.158], [0.843, 7.927, 23.682], [6.091, 1.531, 23.26], [9.22, 5.418, 19.513], [9.59, 6.782, 23.258], [4.827, 1.429, 19.498], [2.592, 8.25, 21.866], [7.84, 9.369, 22.161], [2.591, 6.779, 23.255], [3.865, 6.693, 19.396], [0.838, 5.487, 23.625], [0.841, 4.116, 22.156], [6.266, 2.916, 19.628], [7.836, 5.489, 23.631], [4.429, 5.01, 18.225], [0.87, 9.772, 19.9], [7.842, 2.681, 23.685], [6.54, 3.601, 14.167], [6.091, 3.002, 21.87], [1.333, 2.154, 16.029], [7.842, 7.931, 23.686], [4.34, 7.928, 23.684], [7.839, 4.119, 22.159], [1.013, 9.397, 16.158], [2.176, 7.661, 15.601], [6.224, 10.318, 19.499], [7.982, 9.48, 20.1], [2.591, 2.999, 21.864], [4.339, 2.678, 23.684], [4.555, 1.688, 17.202], [7.836, 0.24, 23.634], [9.579, 0.28, 21.674], [0.062, 7.04, 19.253], [8.964, 1.531, 15.193], [0.843, 2.678, 23.683], [2.586, 0.275, 21.673], [1.906, 6.2, 19.536], [7.697, 1.433, 19.545], [4.221, 9.489, 19.967], [10.445, 8.326, 17.622], [5.693, 3.421, 17.764], [3.072, 10.324, 17.857], [2.915, 2.345, 18.23], [0.841, 9.366, 22.157], [9.59, 8.254, 21.87], [6.086, 0.279, 21.674], [0.838, 0.237, 23.627], [4.341, 4.117, 22.157], [2.588, 5.525, 21.672], [2.432, 5.005, 17.94], [2.293, 8.469, 13.648], [6.091, 6.779, 23.258], [6.085, 5.528, 21.672], [4.058, 8.335, 18.177], [0.596, 1.668, 19.203], [7.637, 6.396, 19.169], [4.341, 0.236, 23.629], [7.92, 3.975, 20.096], [6.092, 8.252, 21.87], [4.636, 4.161, 20.025], [9.578, 5.529, 21.673], [5.177, 9.745, 14.729], [9.496, 0.401, 19.599], [9.59, 3.004, 21.87], [2.591, 1.53, 23.257], [2.495, 0.7, 19.567], [4.34, 5.486, 23.628], [6.234, 0.648, 17.557], [5.364, 6.465, 17.282], [0.78, 4.51, 19.963], [4.294, 3.194, 15.564], [9.345, 5.854, 16.191], [2.186, 6.428, 12.63], [9.327, 10.056, 17.754], [6.801, 9.161, 15.512], [9.763, 4.651, 17.601], [6.045, 8.736, 18.279], [2.485, 3.829, 14.662], [2.069, 0.366, 16.193], [5.594, 9.453, 12.8], [2.561, 5.9, 14.786], [8.214, 5.499, 14.864], [0.098, 1.679, 14.594], [1.014, 3.344, 18.024], [8.649, 7.434, 16.986], [7.863, 0.242, 16.232], [3.248, 4.548, 12.735], [6.982, 7.275, 17.748], [3.995, 8.479, 16.006], [3.743, 0.609, 15.55]]}, "structure_after_r2SCAN": {"cell_angstrom": [10.5, 10.5, 29.0], "elements": "Si O O O O O O Si O Si O O Si O Si Si O O O O O O O Si O Si Si Si O Si O O Si O Si O O O Si Si O O O O O O Si Si O O O O O O Si Si O O O O O Si Si O O O O Si O Si O Si O Hf Hf O Hf Hf Hf O O Hf Hf O O Hf Hf O Hf O O O O O O O Hf O Hf Hf O O O Hf O O O O O O Hf O O Hf O O O Hf O O O Hf O O O Hf O Hf O O O O O O O Hf Hf O Hf Hf O O O O O Ga In O O O O In Ga O O O Ga In O In O Ga O O", "tags": "00010101010100010110011010101001110000010110100111100011001011001011111012222121222122121121212221111221221122111111122222211221112121211221211111111111111111111111", "positions_angstrom": [[4.192, 7.309, 6.436], [10.113, 2.678, 7.112], [5.676, 0.878, 5.314], [5.312, 3.708, 11.048], [7.445, 2.252, 6.82], [6.546, 5.58, 12.562], [2.158, 2.069, 6.591], [6.428, 9.285, 11.364], [2.629, 6.923, 6.209], [10.357, 4.268, 12.5], [1.363, 6.406, 8.537], [2.321, 7.284, 10.748], [7.486, 5.762, 8.771], [6.693, 7.176, 8.658], [5.198, 10.013, 6.133], [8.287, 0.327, 9.937], [8.448, 8.192, 6.57], [7.464, 5.13, 10.236], [2.173, 10.09, 11.388], [10.499, 6.681, 6.169], [5.989, 3.708, 5.446], [2.786, 2.597, 11.024], [1.499, 9.172, 9.064], [3.377, 1.341, 7.386], [0.748, 1.232, 10.079], [1.363, 6.176, 6.909], [7.562, 4.742, 13.558], [5.959, 2.256, 6.196], [6.078, 1.171, 14.842], [1.162, 3.162, 7.272], [6.44, 9.789, 7.154], [10.499, 8.86, 12.618], [1.208, 7.631, 9.652], [9.424, 10.37, 10.988], [8.837, 1.728, 7.417], [5.156, 6.067, 6.077], [8.263, 9.516, 8.973], [6.666, 4.734, 7.817], [5.213, 7.354, 9.274], [1.426, 9.654, 12.783], [4.788, 8.552, 5.53], [4.479, 2.239, 12.998], [4.989, 6.098, 10.296], [4.737, 2.256, 7.297], [6.884, 0.267, 10.77], [1.644, 3.34, 8.828], [6.424, 5.077, 6.222], [5.42, 2.532, 14.293], [8.764, 4.07, 12.689], [0.627, 3.357, 13.684], [0.337, 5.763, 12.702], [8.926, 6.031, 8.087], [8.643, 1.626, 9.025], [3.774, 10.405, 6.802], [3.977, 3.268, 11.841], [9.452, 8.776, 11.36], [4.245, 7.67, 8.034], [7.83, 5.786, 5.722], [5.404, 8.634, 10.272], [1.404, 4.589, 6.586], [1.286, 0.462, 13.746], [1.867, 0.064, 9.833], [8.938, 6.659, 6.577], [8.978, 0.225, 6.805], [0.419, 6.915, 15.966], [2.813, 1.052, 8.884], [10.182, 7.777, 10.282], [1.35, 2.719, 10.267], [0.306, 3.622, 11.087], [6.07, 5.142, 11.073], [7.858, 8.425, 11.597], [8.029, 9.513, 7.362], [2.125, 7.749, 17.703], [9.642, 1.607, 23.072], [4.394, 9.44, 21.972], [0.895, 8.001, 23.496], [6.143, 1.605, 23.073], [9.266, 5.474, 19.319], [9.642, 6.856, 23.071], [4.885, 1.476, 19.316], [2.644, 8.324, 21.679], [7.892, 9.443, 21.975], [2.643, 6.853, 23.068], [3.92, 6.723, 19.207], [0.89, 5.561, 23.438], [0.893, 4.19, 21.97], [6.316, 2.967, 19.463], [7.888, 5.563, 23.445], [4.492, 5.045, 18.034], [0.916, 9.827, 19.718], [7.894, 2.755, 23.499], [6.599, 3.569, 14.089], [6.143, 3.076, 21.683], [1.392, 2.177, 15.894], [7.894, 8.005, 23.499], [4.392, 8.002, 23.497], [7.891, 4.193, 21.973], [1.067, 9.414, 15.998], [2.227, 7.669, 15.484], [6.281, 10.354, 19.327], [8.046, 9.545, 19.918], [2.643, 3.073, 21.678], [4.391, 2.752, 23.497], [4.597, 1.715, 17.07], [7.888, 0.314, 23.447], [9.631, 0.354, 21.488], [0.11, 7.087, 19.095], [9.02, 1.522, 15.056], [0.895, 2.752, 23.496], [2.638, 0.349, 21.486], [1.962, 6.25, 19.346], [7.747, 1.485, 19.334], [4.26, 9.551, 19.801], [10.496, 8.378, 17.477], [5.748, 3.444, 17.6], [3.111, 10.379, 17.699], [2.966, 2.413, 18.092], [0.893, 9.44, 21.971], [9.642, 8.328, 21.684], [6.138, 0.353, 21.487], [0.89, 0.311, 23.44], [4.393, 4.191, 21.97], [2.639, 5.599, 21.486], [2.488, 5.062, 17.727], [2.338, 8.491, 13.556], [6.143, 6.854, 23.072], [6.137, 5.602, 21.485], [4.1, 8.39, 18.042], [0.64, 1.74, 19.045], [7.694, 6.448, 18.947], [4.393, 0.311, 23.443], [7.97, 4.034, 19.912], [6.144, 8.326, 21.684], [4.686, 4.214, 19.843], [9.63, 5.603, 21.486], [5.223, 9.719, 14.653], [9.542, 0.486, 19.415], [9.642, 3.078, 21.684], [2.643, 1.604, 23.07], [2.53, 0.755, 19.4], [4.392, 5.56, 23.442], [6.26, 0.64, 17.389], [5.437, 6.469, 17.079], [0.843, 4.569, 19.779], [4.34, 3.178, 15.416], [9.393, 5.908, 16.034], [2.263, 6.412, 12.534], [9.397, 10.112, 17.59], [6.854, 9.129, 15.424], [9.817, 4.684, 17.426], [6.079, 8.739, 18.159], [2.528, 3.842, 14.565], [2.119, 0.382, 16.011], [5.608, 9.413, 12.746], [2.621, 5.91, 14.658], [8.176, 5.563, 14.78], [0.145, 1.726, 14.471], [1.073, 3.402, 17.855], [8.724, 7.505, 16.811], [7.908, 0.239, 16.086], [3.311, 4.519, 12.642], [7.029, 7.329, 17.516], [4.047, 8.48, 15.897], [3.797, 0.615, 15.4]]}, "run_times": ["melt and quench of 2 cells with the learned potential PET-MAD, 64 runs (164 atoms): 2,065 to 4,685 s each on 4 vCPUs (AMD EPYC, Intel Xeon).", "r²SCAN relaxation, 128 runs (164 atoms): 97 to 764 s each on 16 vCPUs (AMD EPYC, Intel Xeon).", "HSE06 single point, 4 runs (164 atoms): 404 to 773 s each on 16 vCPUs (AMD EPYC, Intel Xeon)."]}